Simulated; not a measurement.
{"material": "amorphous SiO₂/largely crystalline HfO₂ with an oxide layer of 75% Ta and 25% Ga", "family": "dipole layers between amorphous silica and largely crystalline hafnia", "design": {"dopant": "Ga", "codopant": "Ta", "share": 75}, "added_cations_1e14_per_cm2": {"Ga": 1.81, "Ta": 5.44}, "method": "Learned potentials made this structure. NEP89 quenched the two films, and PET-MAD relaxed them, and then, with every mass set to 25 u, melted the middle of the stack at 5000 K, held it at 3200 K for 4.5 ps, cooled it to 1400 K in 9 ps and then to 100 K, and relaxed it. r²SCAN at 500 eV (PAW, Γ point, dipole correction) then relaxed it for up to 12 steps, towards 0.12 eV/Å. Atoms tagged 0 stayed where the potentials put them, and those tagged 2 moved as one body. The undoped stacks' and crystalline oxides' values were calculated beforehand in the DFT code, with the same PAW files. A threshold shift is the vacuum step of a blank, which is the same stack with a layer of HfO₂, less this stack's.", "check_against_measurements": "This method missed its check: for six elements, differences between mean shifts were 0.32 V off, where 0.25 was allowed and predicting no change gives 0.44. That supports a large change's direction, and not its size. The other quantities are unchecked. No measured shift was compared for Ga.", "limits": "There is no silicon channel, gate metal or fixed charge, and the layer was put at the interface by hand. The potentials have no explicit long-range electrostatics. PET-MAD's energies favour large dipoles more than r²SCAN's do, so it probably exaggerates differences between layers. The slab's free faces can set its gap. The melt's height is fixed by an assumed volume for each oxide, which the added thickness mostly repeats.", "note": "This is one small glass. Its step scatters from glass to glass by 0.6 to 1.2 V, depending on the layer, so only the mean of many is a prediction. A state's shares are as the DFT code divides it among the atoms, and another division would give other shares.", "zero_of_the_shifts": "The blank only adds HfO₂ to HfO₂, which should shift nothing, yet its vacuum step lies 0.26 ± 0.05 V from that of the stack with no layer, for an unknown cause. So the zero of these shifts is unsure by about that much, and those from the blank were mostly more negative than the measured ones. This layer's mean shift is negative from the blank and positive from the stack with no layer, so the calculation doesn't show which way it moves a threshold.", "threshold_shift_of_all_cells_V": {"mean": -0.124, "standard_error": 0.075, "cells": 127, "mean_from_the_stack_with_no_layer": 0.145}, "r2SCAN": {"vacuum_step_hafnia_less_silica_eV": -1.688, "slab_gap_eV": 4.148, "highest_filled_state_shares": {"O": 0.95, "Si": 0.0, "Hf": 0.03, "Ta": 0.02, "Ga": 0.0}, "lowest_empty_state_shares": {"O": 0.37, "Si": 0.01, "Hf": 0.08, "Ta": 0.54, "Ga": 0.0}, "threshold_shift_V": -0.256, "largest_force_left_eV_per_angstrom": 0.085, "dopants": {"Ga": {"effective_coordination_number": 4.14, "oxygen_bond_angstrom": 1.862, "share_of_its_oxygens_on_Si": 0.33, "share_of_its_oxygens_on_Hf": 0.44}, "Ta": {"effective_coordination_number": 5.01, "oxygen_bond_angstrom": 1.931, "share_of_its_oxygens_on_Si": 0.23, "share_of_its_oxygens_on_Hf": 0.62}}, "Si_O_Si_bridges": 43, "oxygens_on_one_Si": 10, "O_O_bonds": 0}, "structure_from_the_learned_potentials": {"cell_angstrom": [10.5, 10.5, 30.0], "elements": "O O O O O Si Si O Si Si Si Si O O O O O O Si O O O Si O Si Si O Si Si O O O O O O Si O O O O Si O O O O Si Si Si O O O Si Si Si O O O O O O O Si O O O Si O O Si Si O O Hf Hf O Hf Hf O Hf O O O O O Hf O O O O Hf O O Hf Hf Hf Hf Hf O Hf O O Hf Hf O O O O O O O O Hf O O Hf O Hf O O O O O Hf O O Hf O O O O O Hf O O O O Hf O Hf O O O Hf O Ta O O O O O Ga O O Ta O Ta O Ta O O Ta O Ga O O Ta O O O O", "tags": "11100010101011010011110001001100010111001110101101010011110111000111000021212112221112111112212111112221211122222222222121111112212221112112122211111111111111111111111111", "positions_angstrom": [[7.506, 0.573, 10.23], [0.994, 8.322, 9.325], [0.269, 7.044, 11.281], [3.056, 2.138, 5.56], [9.836, 2.84, 7.853], [6.588, 8.017, 8.81], [6.143, 8.405, 12.923], [6.633, 6.939, 7.606], [2.612, 8.22, 9.489], [5.746, 5.693, 7.118], [5.811, 3.391, 11.682], [9.728, 3.36, 6.299], [9.307, 9.252, 10.581], [4.766, 7.586, 12.999], [7.892, 8.933, 8.655], [1.012, 9.776, 11.506], [4.562, 0.267, 6.728], [6.863, 2.815, 7.793], [7.317, 6.228, 11.178], [3.942, 1.285, 14.351], [6.51, 1.984, 12.2], [6.433, 7.128, 10.143], [1.737, 2.535, 6.394], [1.404, 1.349, 7.47], [3.181, 6.99, 6.973], [10.363, 5.704, 10.39], [0.522, 5.616, 8.802], [4.098, 9.515, 7.594], [0.238, 8.576, 10.727], [2.496, 8.693, 13.632], [2.936, 9.624, 8.746], [5.341, 8.984, 8.483], [10.031, 4.957, 6.424], [0.15, 1.866, 12.147], [1.696, 6.51, 6.572], [1.145, 0.871, 11.332], [3.043, 8.026, 11.037], [2.07, 3.309, 13.216], [3.284, 7.019, 8.608], [5.412, 4.876, 8.479], [4.434, 1.404, 15.938], [0.827, 1.413, 9.854], [6.729, 4.759, 11.577], [1.871, 3.975, 7.162], [4.608, 3.723, 12.677], [6.883, 3.196, 6.198], [0.426, 3.393, 12.633], [2.64, 1.735, 13.513], [3.531, 8.483, 6.471], [10.124, 3.477, 14.006], [0.426, 2.668, 5.438], [3.198, 7.599, 12.606], [5.512, 3.273, 8.593], [0.095, 1.511, 8.426], [8.734, 5.859, 10.416], [7.284, 7.292, 12.449], [0.289, 4.44, 11.386], [4.368, 7.998, 16.986], [6.562, 4.777, 6.069], [3.16, 1.884, 16.9], [8.082, 10.373, 12.717], [8.554, 10.121, 9.446], [9.449, 0.382, 8.328], [4.343, 6.039, 6.393], [8.344, 2.953, 5.591], [6.936, 0.478, 11.764], [5.405, 2.947, 10.159], [2.644, 6.127, 12.898], [0.892, 5.282, 7.264], [4.426, 1.811, 6.351], [4.299, 2.592, 7.774], [5.72, 2.302, 5.503], [7.418, 1.866, 24.132], [9.023, 0.39, 18.068], [2.165, 0.722, 24.551], [0.614, 2.716, 20.497], [3.917, 1.873, 24.131], [3.452, 4.642, 15.455], [9.219, 7.7, 16.81], [2.162, 5.976, 24.559], [0.414, 3.126, 22.553], [9.165, 8.416, 24.501], [3.073, 6.86, 20.179], [6.494, 8.97, 14.457], [5.669, 0.722, 19.128], [5.67, 0.722, 24.555], [3.264, 4.312, 18.684], [1.994, 6.359, 17.647], [2.106, 9.511, 20.99], [7.328, 3.051, 20.411], [0.167, 1.071, 19.243], [0.412, 5.651, 22.744], [3.912, 7.126, 24.129], [3.916, 8.671, 20.37], [9.165, 9.784, 23.022], [4.016, 3.171, 20.289], [6.574, 5.953, 18.964], [7.725, 1.395, 19.306], [6.074, 8.824, 16.672], [5.8, 4.52, 20.62], [9.162, 5.974, 24.562], [0.414, 1.869, 24.132], [5.666, 9.787, 23.026], [1.732, 9.046, 18.6], [5.664, 5.978, 24.558], [5.582, 1.868, 20.818], [7.251, 7.29, 17.354], [2.13, 4.233, 20.932], [7.417, 0.401, 22.734], [5.664, 3.164, 24.506], [9.166, 3.161, 24.514], [2.164, 9.79, 23.023], [2.162, 8.417, 24.495], [0.414, 8.377, 22.542], [7.415, 7.123, 24.131], [0.414, 0.404, 22.736], [9.164, 4.533, 23.04], [7.424, 3.124, 22.553], [5.661, 8.418, 24.501], [9.613, 8.942, 18.464], [3.916, 8.378, 22.543], [0.484, 3.515, 16.494], [2.08, 0.562, 18.179], [10.338, 9.68, 13.996], [8.079, 6.822, 19.943], [7.379, 8.572, 20.341], [8.788, 1.179, 14.823], [7.42, 8.373, 22.545], [3.914, 5.65, 22.746], [5.666, 9.73, 20.914], [3.918, 0.404, 22.739], [5.665, 4.538, 23.036], [2.167, 3.164, 24.506], [6.862, 9.619, 18.566], [9.23, 3.423, 20.908], [5.573, 7.461, 19.827], [0.413, 7.125, 24.128], [7.874, 4.238, 18.759], [0.38, 8.672, 20.2], [9.164, 0.717, 24.552], [9.431, 5.712, 16.934], [7.417, 5.65, 22.745], [2.162, 4.537, 23.035], [3.917, 3.126, 22.549], [4.284, 3.953, 17.001], [5.879, 9.712, 11.932], [8.209, 9.796, 16.444], [9.135, 9.532, 20.914], [5.332, 2.758, 15.928], [5.524, 5.216, 17.393], [3.423, 4.697, 13.645], [1.418, 1.167, 14.475], [3.912, 10.251, 19.008], [8.513, 9.769, 14.461], [2.685, 9.95, 16.356], [1.899, 5.71, 19.361], [0.831, 8.143, 16.046], [1.456, 9.533, 14.948], [5.37, 0.285, 16.651], [0.324, 0.548, 16.697], [9.566, 4.077, 17.712], [2.62, 1.117, 12.014], [2.532, 8.07, 17.195], [5.067, 2.605, 18.556], [0.418, 4.138, 19.046], [10.293, 2.073, 15.469], [8.829, 7.911, 14.928], [8.936, 2.32, 17.067], [2.475, 1.877, 19.844], [0.403, 6.743, 19.966]]}, "structure_after_r2SCAN": {"cell_angstrom": [10.5, 10.5, 30.0], "elements": "O O O O O Si Si O Si Si Si Si O O O O O O Si O O O Si O Si Si O Si Si O O O O O O Si O O O O Si O O O O Si Si Si O O O Si Si Si O O O O O O O Si O O O Si O O Si Si O O Hf Hf O Hf Hf O Hf O O O O O Hf O O O O Hf O O Hf Hf Hf Hf Hf O Hf O O Hf Hf O O O O O O O O Hf O O Hf O Hf O O O O O Hf O O Hf O O O O O Hf O O O O Hf O Hf O O O Hf O Ta O O O O O Ga O O Ta O Ta O Ta O O Ta O Ga O O Ta O O O O", "tags": "11100010101011010011110001001100010111001110101101010011110111000111000021212112221112111112212111112221211122222222222121111112212221112112122211111111111111111111111111", "positions_angstrom": [[7.542, 0.628, 10.173], [1.032, 8.306, 9.332], [0.311, 7.105, 11.303], [3.056, 2.138, 5.56], [9.836, 2.84, 7.853], [6.588, 8.017, 8.81], [6.344, 8.501, 12.911], [6.633, 6.939, 7.606], [2.649, 8.228, 9.492], [5.746, 5.693, 7.118], [5.914, 3.462, 11.649], [9.728, 3.36, 6.299], [9.35, 9.279, 10.569], [4.96, 7.686, 12.983], [7.892, 8.933, 8.655], [1.101, 9.851, 11.441], [4.562, 0.267, 6.728], [6.863, 2.815, 7.793], [7.401, 6.295, 11.162], [4.223, 1.486, 14.181], [6.644, 2.087, 12.179], [6.449, 7.157, 10.159], [1.737, 2.535, 6.394], [1.404, 1.349, 7.47], [3.181, 6.99, 6.973], [10.417, 5.783, 10.37], [0.522, 5.616, 8.802], [4.098, 9.515, 7.594], [0.292, 8.63, 10.727], [2.764, 8.914, 13.554], [2.936, 9.624, 8.746], [5.341, 8.984, 8.483], [10.031, 4.957, 6.424], [0.32, 1.975, 12.16], [1.696, 6.51, 6.572], [1.25, 0.951, 11.307], [3.186, 8.122, 11.008], [2.253, 3.486, 13.073], [3.284, 7.019, 8.608], [5.412, 4.876, 8.479], [4.789, 1.652, 15.743], [0.825, 1.466, 9.849], [6.81, 4.832, 11.557], [1.871, 3.975, 7.162], [4.693, 3.786, 12.622], [6.883, 3.196, 6.198], [0.601, 3.524, 12.564], [2.906, 1.944, 13.359], [3.531, 8.483, 6.471], [10.33, 3.695, 13.94], [0.426, 2.668, 5.438], [3.392, 7.752, 12.577], [5.512, 3.273, 8.593], [0.095, 1.511, 8.426], [8.793, 5.933, 10.377], [7.454, 7.378, 12.411], [0.397, 4.515, 11.303], [4.758, 8.248, 16.912], [6.562, 4.777, 6.069], [3.555, 2.135, 16.749], [8.289, 10.566, 12.618], [8.567, 10.12, 9.436], [9.449, 0.382, 8.328], [4.343, 6.039, 6.393], [8.344, 2.953, 5.591], [7.059, 0.59, 11.729], [5.457, 2.967, 10.161], [2.787, 6.307, 12.875], [0.892, 5.282, 7.264], [4.426, 1.811, 6.351], [4.299, 2.592, 7.774], [5.72, 2.302, 5.503], [7.854, 2.24, 23.934], [9.404, 0.626, 17.952], [2.601, 1.097, 24.354], [1.047, 3.023, 20.316], [4.353, 2.247, 23.934], [3.772, 4.89, 15.353], [9.605, 7.963, 16.642], [2.598, 6.35, 24.362], [0.85, 3.5, 22.355], [9.601, 8.79, 24.303], [3.501, 7.181, 19.975], [6.782, 9.098, 14.398], [6.089, 1.037, 18.969], [6.105, 1.097, 24.357], [3.709, 4.644, 18.5], [2.366, 6.652, 17.449], [2.54, 9.862, 20.796], [7.742, 3.364, 20.221], [0.58, 1.364, 19.077], [0.848, 6.026, 22.547], [4.348, 7.5, 23.931], [4.344, 8.992, 20.189], [9.601, 10.158, 22.825], [4.438, 3.508, 20.11], [6.972, 6.263, 18.778], [8.131, 1.698, 19.164], [6.438, 9.087, 16.548], [6.205, 4.855, 20.441], [9.598, 6.348, 24.364], [0.85, 2.243, 23.934], [6.102, 10.162, 22.828], [2.13, 9.339, 18.443], [6.1, 6.353, 24.361], [5.983, 2.2, 20.644], [7.638, 7.569, 17.209], [2.558, 4.572, 20.739], [7.853, 0.775, 22.536], [6.1, 3.539, 24.308], [9.601, 3.535, 24.317], [2.6, 10.164, 22.825], [2.597, 8.792, 24.297], [0.85, 8.752, 22.344], [7.851, 7.498, 23.934], [0.85, 0.779, 22.539], [9.6, 4.908, 22.842], [7.86, 3.498, 22.355], [6.097, 8.793, 24.303], [9.999, 9.19, 18.336], [4.351, 8.752, 22.345], [0.845, 3.739, 16.341], [2.489, 0.854, 18.041], [10.654, 9.956, 13.868], [8.48, 7.104, 19.786], [7.812, 8.872, 20.162], [9.063, 1.389, 14.714], [7.855, 8.747, 22.347], [4.35, 6.025, 22.548], [6.099, 10.067, 20.718], [4.354, 0.778, 22.541], [6.1, 4.913, 22.839], [2.602, 3.538, 24.309], [7.302, 9.95, 18.398], [9.659, 3.675, 20.68], [5.997, 7.795, 19.635], [0.849, 7.5, 23.931], [8.27, 4.549, 18.597], [0.806, 8.983, 20.043], [9.599, 1.092, 24.355], [9.828, 5.978, 16.786], [7.852, 6.024, 22.547], [2.598, 4.911, 22.838], [4.352, 3.5, 22.352], [4.728, 4.223, 16.831], [6.042, 9.812, 11.948], [8.608, 9.994, 16.307], [9.554, 9.884, 20.719], [5.687, 3.002, 15.69], [5.994, 5.471, 17.165], [3.584, 4.873, 13.567], [1.729, 1.415, 14.398], [4.331, 10.567, 18.831], [8.83, 9.982, 14.327], [3.055, 10.192, 16.217], [2.317, 6.024, 19.172], [1.131, 8.436, 15.946], [1.755, 9.818, 14.856], [5.741, 0.538, 16.443], [0.66, 0.764, 16.553], [9.97, 4.348, 17.562], [2.763, 1.227, 11.907], [2.926, 8.36, 17.048], [5.504, 2.916, 18.371], [0.848, 4.447, 18.865], [10.571, 2.294, 15.356], [9.185, 8.129, 14.754], [9.284, 2.586, 16.934], [2.902, 2.208, 19.656], [0.837, 7.057, 19.811]]}, "run_times": ["melt and quench of 2 cells with the learned potential PET-MAD, 64 runs (170 atoms): 2,412 to 5,219 s each on 4 vCPUs (AMD EPYC, Intel Xeon).", "r²SCAN relaxation, 128 runs (170 atoms): 120 to 754 s each on 16 vCPUs (AMD EPYC, Intel Xeon).", "HSE06 single point, 4 runs (170 atoms): 473 to 785 s each on 16 vCPUs (AMD EPYC, Intel Xeon)."]}